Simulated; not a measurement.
{"formula": "RhZnGa4", "space_group": "I4/mcm", "property": "orbital make-up of the electronic states", "method": {"name": "r²SCAN, with Löwdin's projections of the states", "program": "our DFT code", "known_error": "In our tests on 61 crystals, our DFT code and VASP agreed within 0.05 eV on a centre and 1 point on a share nine times in ten, but another choice of orbitals often changes a share by 10 to 60% of itself, and typically moves a centre by 0.1 eV, or by 0.3 for an early metal's d and 0.7 for a metal's p."}, "notes": ["Our DFT code projects the states on free atoms' orbitals, made orthogonal by Löwdin's method, and our own script averages over energy, so counts and shares are approximate.", "A shell's centre is the mean energy of the middle 80% of its filled states, over all its element's atoms, and its marks are the means around their 10% and 90% points. Its count includes its share of the bonds, so a formally empty shell has one too.", "In our tests against measurement (in arXiv:1505.05245 and arXiv:2007.11150), r²SCAN put the d states of Zn and Cd 1.6 to 3.2 eV too high.", "Energies are from the Fermi level, and states are counted down to −12 eV, or −17 for Zn 3d, Ga 4s and Ga 4p. A shell may have gaps between its marks, so its centre is a mean and needn't be a level. Weight in a distant band can pull a mark far out, and the centre too.", "Densities of states are of both spins, and are converged to about 5%, except beside narrow peaks and in dips. Those at the Fermi level are averaged over about 0.1 eV, so beside a steep edge they take in its tail.", "The rest of the states lies in shells that aren't named, such as most elements' outer s, or in no orbital, as between the atoms. Most metals' empty p shells aren't projected on, so their neighbours' counts and shares take in part of that weight."], "values": {"filled_shells": {"Rh 4d": {"electrons_per_atom": 8.4, "centre_eV": -2.9, "lower_mark_eV": -5.2, "upper_mark_eV": -1.1}, "Zn 3d": {"electrons_per_atom": 9.9, "centre_eV": -7.58, "lower_mark_eV": -7.8, "upper_mark_eV": -7.0}, "Ga 4s": {"electrons_per_atom": 1.2, "centre_eV": -6.04, "lower_mark_eV": -9.8, "upper_mark_eV": -1.5}, "Ga 4p": {"electrons_per_atom": 2.1, "centre_eV": -3.78, "lower_mark_eV": -8.6, "upper_mark_eV": -0.5}}, "states_at_the_fermi_level_per_eV_per_atom": 0.38, "mean_states_per_eV_per_atom_in_ranges_from_the_fermi_level": {"−1.5 to 0 eV": 0.47, "−0.3 to 0 eV": 0.46, "0 to 0.3 eV": 0.31, "0 to 1.5 eV": 0.26}, "shares_at_the_fermi_level_percent": {"Ga 4p": 61, "Rh 4d": 16, "Ga 4s": 15, "Zn 3d": 1, "the rest": 7}, "states_at_the_fermi_level_per_eV_per_atom_of_its_element": {"Rh 4d": 0.36, "Zn 3d": 0.019, "Ga 4s": 0.088, "Ga 4p": 0.35}}, "structure": {"cell": {"a": 6.274, "c": 9.888}, "sites": [["Rh", "4a", 0, 0, 0.25], ["Zn", "4c", 0, 0, 0], ["Ga", "16l", 0.1509, 0.6509, 0.1401]], "relaxed_in": "r²SCAN", "starting_structure": "a calculated one from the Alexandria database"}, "ground_state": {"method": "r²SCAN", "program": "our DFT code", "energy_above_hull_meV_per_atom": 29, "magnetic_order": "none"}, "notes_on_the_results": {"notes": ["Within 1.5 eV of the Fermi level the density of states, per eV and atom and averaged over about 0.1 eV, is highest (0.63) at −1.25 eV. Within 1.5 eV of the Fermi level it is lowest (0.12) at +1.40 eV."]}, "run_times": {"this_property": ["Our DFT code, r²SCAN single point with density of states (12 atoms, 7×7×7 k-mesh, 13×13×13 k-mesh for the density of states): 22 s on 16 vCPUs (AMD EPYC)."]}}